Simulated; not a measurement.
{"series": "Loss of a proton from In(III) with 1 × ethylenediaminetetraacetate, at a net charge of q", "what_changes": "the net charge q, by protons", "about": "These values are gathered from the members' own records, and the series may have further members that aren't given here. A pair of members is compared in the methods that have both. The methods disagree on it if two put it in opposite orders, each by more than any stated margin, and it's otherwise too close to tell if one is within that margin. Signs are counted likewise. A percentage is null where the mean size is within the margin. Agreement between methods doesn't show that they're right.", "quantities": [{"quantity": "pKa, with 12 outer waters", "methods_and_checks": ["Single points in def2-TZVPD and SMD water, with any CCSD(T) in a local approximation (DLPNO) and near its basis limit, on B3LYP-D4's structures and vibrations of the lowest forms that a learned potential proposed, at 25 °C. Any CCSD(T) has ωB97M-V's outer waters. All methods share their arrangements, which scatter by about 6 kJ/mol a solute, so small differences between members may be chance. Against 183 pKa values of complexes and oxoacids that were measured, or follow from measured constants, ωB97M-V's values with 12 outer waters were 1.6 powers of ten off on average (26% of their mean size), with a mean error of −0.3. The other methods' average misses were: PBE0-D3(BJ) 2.2, r²SCAN-D4 2.6, CCSD(T) 2.1 (on 81). Between like-charged cases that differ only in the ion or the ligand, the 1548 changes were off by 55% of their measured mean size, and 90% of the 1221 of a power of ten or more had the right sign. Within one oxidation state, the 563 changes were off by 80% of their measured mean size, and 85% of the 362 of a power of ten or more had the right sign. The check of ωB97M-V, whose marks were 2 powers of ten, 50% and 85%, was missed. "], "members": [{"member": "q = 0", "note": "[In(C₁₀H₁₃N₂O₈)(H₂O)] + H₂O ⇌ [In(C₁₀H₁₂N₂O₈)(H₂O)₂]⁻ + H⁺.", "ωB97M-V": 1.7, "PBE0-D3(BJ)": 4.6, "r²SCAN-D4": 2.0}, {"member": "q = −1", "note": "[In(C₁₀H₁₂N₂O₈)(H₂O)₂]⁻ ⇌ [In(C₁₀H₁₂N₂O₈)(OH)]²⁻ + H₂O + H⁺.", "ωB97M-V": 7.0, "PBE0-D3(BJ)": 3.6, "r²SCAN-D4": 5.3}], "agreement": {"margin": 0.5, "all methods": {"on_each_member's_sign": {"agree": 2, "disagree": 0}, "on_each_pair's_order": {"agree": 0, "disagree": 1}}, "PBE0-D3(BJ) against ωB97M-V": {"on_each_member's_sign": {"agree": 2, "disagree": 0}, "on_each_pair's_order": {"agree": 0, "disagree": 1}, "mean_difference": -0.25, "mean_absolute_difference_as_percent_of_the_mean_size": 72.4, "mean_absolute_difference_in_changes_between_members_as_percent_of_their_mean_size": 118.9}, "r²SCAN-D4 against ωB97M-V": {"on_each_member's_sign": {"agree": 2, "disagree": 0}, "on_each_pair's_order": {"agree": 1, "disagree": 0}, "mean_difference": -0.7, "mean_absolute_difference_as_percent_of_the_mean_size": 23.0, "mean_absolute_difference_in_changes_between_members_as_percent_of_their_mean_size": 37.7}}}, {"quantity": "pKa, with no outer waters", "methods_and_checks": ["Single points in def2-TZVPD and SMD water, with any CCSD(T) in a local approximation (DLPNO) and near its basis limit, on B3LYP-D4's structures and vibrations of the lowest forms that a learned potential proposed, at 25 °C. Each species' form was chosen by ωB97M-V, allowing for outer waters, and so needn't be its lowest without them, or in another method. Against 184 pKa values of complexes and oxoacids that were measured, or follow from measured constants, ωB97M-V's values with no outer waters were 3.7 powers of ten off on average (61% of their mean size), with a mean error of −1.6. The other methods' average misses were: PBE0-D3(BJ) 3.7, r²SCAN-D4 3.6, LC-ωPBE-D3(BJ) 3.8, CCSD(T) 4.3 (on 98). Between like-charged cases that differ only in the ion or the ligand, the 1583 changes were off by 91% of their measured mean size, and 87% of the 1256 of a power of ten or more had the right sign. Within one oxidation state, the 564 changes were off by 118% of their measured mean size, and 85% of the 363 of a power of ten or more had the right sign. The check of ωB97M-V, whose marks were 2 powers of ten, 50% and 85%, was missed. "], "members": [{"member": "q = 0", "note": "[In(C₁₀H₁₃N₂O₈)(H₂O)] + H₂O ⇌ [In(C₁₀H₁₂N₂O₈)(H₂O)₂]⁻ + H⁺.", "ωB97M-V": 0.7, "PBE0-D3(BJ)": 4.8, "r²SCAN-D4": 2.2, "LC-ωPBE-D3(BJ)": 4.9}, {"member": "q = −1", "note": "[In(C₁₀H₁₂N₂O₈)(H₂O)₂]⁻ ⇌ [In(C₁₀H₁₂N₂O₈)(OH)]²⁻ + H₂O + H⁺.", "ωB97M-V": 6.4, "PBE0-D3(BJ)": 7.8, "r²SCAN-D4": 7.6, "LC-ωPBE-D3(BJ)": 7.9}], "agreement": {"margin": 0.5, "all methods": {"on_each_member's_sign": {"agree": 2, "disagree": 0}, "on_each_pair's_order": {"agree": 1, "disagree": 0}}, "PBE0-D3(BJ) against ωB97M-V": {"on_each_member's_sign": {"agree": 2, "disagree": 0}, "on_each_pair's_order": {"agree": 1, "disagree": 0}, "mean_difference": 2.75, "mean_absolute_difference_as_percent_of_the_mean_size": 77.5, "mean_absolute_difference_in_changes_between_members_as_percent_of_their_mean_size": 47.4}, "r²SCAN-D4 against ωB97M-V": {"on_each_member's_sign": {"agree": 2, "disagree": 0}, "on_each_pair's_order": {"agree": 1, "disagree": 0}, "mean_difference": 1.35, "mean_absolute_difference_as_percent_of_the_mean_size": 38.0, "mean_absolute_difference_in_changes_between_members_as_percent_of_their_mean_size": 5.3}, "LC-ωPBE-D3(BJ) against ωB97M-V": {"on_each_member's_sign": {"agree": 2, "disagree": 0}, "on_each_pair's_order": {"agree": 1, "disagree": 0}, "mean_difference": 2.85, "mean_absolute_difference_as_percent_of_the_mean_size": 80.3, "mean_absolute_difference_in_changes_between_members_as_percent_of_their_mean_size": 47.4}}}]}